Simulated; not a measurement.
{"formula": "Cu3Mg3(AsO4)4", "space_group": "P2_1/c", "property": "effective masses", "method": {"name": "r²SCAN without spin–orbit coupling or phonons, as the bare bands' conductivity masses, averaged over each edge's carriers at 300 K", "program": "The DFT code and BoltzTraP2 26.3.1"}, "notes": ["A carrier's mass is the harmonic mean over directions.", "The distance to the next band is the least at one k-point, among the states within 0.1 eV of the edge.", "A density-of-states mass is that of one band with both spins which would hold as many carriers.", "The moments are held in their order, which a real crystal may have lost at 300 K. Another order, even of nearly the same energy, can halve or double a heavy mass.", "Values are capped at 50 mₑ. A heavier mass is only rough, and the interpolation's noise can make it far too light.", "Coordinates of k are in the reciprocal axes of the conventional cell.", "The remaining notes are on the crystal's structure and ground state.", "r²SCAN can choose the wrong magnetic order, or give one to a crystal that really has none."], "caution": "Some of these results are doubtful; see the notes after them.", "structure": {"cell": {"a": 8.538, "b": 5.064, "c": 15.556, "beta": 112.03}, "sites": [["Cu", "2a", 0, 0, 0], ["Cu", "4e", 0.2973, 0.0022, 0.6231], ["Mg", "2d", 0.5, 0, 0.5], ["Mg", "4e", 0.1861, 0.5446, 0.7096], ["As", "4e", 0.085, 0.4983, 0.899], ["As", "4e", 0.4636, 0.5122, 0.3503], ["O", "4e", -0.0023, 0.195, 0.1052], ["O", "4e", 0.0697, 0.7089, 0.089], ["O", "4e", 0.1028, 0.0899, 0.3015], ["O", "4e", 0.2579, 0.068, 0.494], ["O", "4e", 0.3117, 0.5954, 0.2444], ["O", "4e", 0.3464, 0.109, 0.1536], ["O", "4e", 0.4069, 0.6805, 0.4245], ["O", "4e", 0.4775, 0.1831, 0.3693]], "relaxed_in": "r²SCAN", "starting_structure": "a calculated one from the Materials Project"}, "values": {"electron_mass_mₑ": 7.4, "electron_masses_by_direction_mₑ": {"along b": 2.5, "at 15° from a": "over 50", "at 15° from the normal to the ab plane": "over 50"}, "electron_density_of_states_mass_mₑ": 8.2, "effective_density_of_conduction_states_at_300_K_per_cm3": 5.9e+20, "conduction_bottom_at": "zone-boundary point k = (0.5, 0.5, 0)", "distance_to_the_next_conduction_band_of_its_spin_eV": 0.0, "distance_to_the_conduction_bottom_of_the_other_spin_eV": 0.07, "hole_mass_mₑ": 7.0, "hole_masses_by_direction_mₑ": {"along b": 2.4, "at 3° from a": "over 50", "at 3° from the normal to the ab plane": "over 50"}, "hole_density_of_states_mass_mₑ": 8.7, "effective_density_of_valence_states_at_300_K_per_cm3": 6.5e+20, "valence_top_at": "zone-boundary point k = (0.5, 0.5, 0)", "distance_to_the_next_valence_band_of_its_spin_eV": 0.0, "distance_to_the_valence_top_of_the_other_spin_eV": 0.32}, "ground_state": {"method": "r²SCAN", "program": "dft", "energy_above_hull_meV_per_atom": 15, "magnetic_order": "ferrimagnetic", "kind_of_order_is_decided_in_this_method": false}, "notes_on_the_results": {"notes": ["Electrons, whose edge lies at the zone-boundary point k = (0.5, 0.5, 0): 2.52 mₑ along b, 240 at 15° from a and 510 at 15° from the normal to the ab plane, with a harmonic mean of 7.43. Their density-of-states mass, that of one band with both spins which would hold as many carriers as all their valleys do, is 8.21 mₑ. Two bands of one spin meet at the edge, to within 5 meV. The other spin's edge lies about 0.07 eV higher.", "Holes, whose edge lies at the zone-boundary point k = (0.5, 0.5, 0): 2.41 mₑ along b, 80 at 3° from a and 840 at 3° from the normal to the ab plane, with a harmonic mean of 6.99. Their density-of-states mass, that of one band with both spins which would hold as many carriers as all their valleys do, is 8.71 mₑ. Two bands of one spin meet at the edge, to within 5 meV. The other spin's edge lies about 0.32 eV lower.", "HSE06 puts the valence top in the other spin, so the holes' masses may differ from these.", "The gap of these bands, 1.30 eV, is well under HSE06's, 3.68, but HSE06 can overstate the gaps of such compounds, so either may be the nearer.", "The remaining notes are on the crystal's structure and ground state.", "The magnetic order is undecided, since the lowest states are too close to rank with confidence.", "The gap depends on the order: in r²SCAN and on the same k-points, another state, with opposed spins and no net moment, has a gap that is 0.20 eV wider.", "Without a U, the gap in r²SCAN of a compound with moments on an open d shell can be several times too narrow."], "on_the_method": {"known_error": "We have no test on magnets or on bands as narrow as its electrons' and holes', whose masses depend strongly on the functional, and whose real carriers often hop as small polarons."}}, "run_times": {"this_property": ["r²SCAN single point with band energies, 8 runs (52 atoms, 64 k-points, spin-polarised): from 43 s (bands at 28 k-points) to 9.2 min (bands at 160 k-points) on 16 vCPUs, summing to 34 min.", "BoltzTraP2, band interpolation and Boltzmann transport (52 atoms, 18 bands, 163 irreducible k-points): 4 s on 4 vCPUs (AMD EPYC).", "Together these used 9.0 vCPU-hours."]}}